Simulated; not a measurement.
{"formula": "CaNiCoF6", "space_group": "P4_2nm", "property": "effective masses", "method": {"name": "r²SCAN+U without spin–orbit coupling or phonons, as the bare bands' conductivity masses, averaged over each edge's carriers at 300 K", "program": "The DFT code and BoltzTraP2 26.3.1"}, "notes": ["A carrier's mass is the harmonic mean over directions.", "The distance to the next band is the least at one k-point, among the states within 0.1 eV of the edge.", "A density-of-states mass is that of one band with both spins which would hold as many carriers.", "The moments are held in their order, which a real crystal may have lost at 300 K. Another order, even of nearly the same energy, can halve or double a heavy mass.", "Values are capped at 50 mₑ. A heavier mass is only rough, and the interpolation's noise can make it far too light.", "These masses can depend strongly on the U, and with the same U two codes differed by a quarter in one of our tests. Real carriers in such a crystal may hop as small polarons, which are left out.", "The remaining notes are on the crystal's structure and ground state.", "In our tests on five chlorides and bromides, the gap in r²SCAN with a U was up to 1.5 eV too narrow. We have tested no fluoride, whose gap may be several eV too narrow.", "r²SCAN+U can choose the wrong magnetic order, or give one to a crystal that really has none."], "caution": "Some of these results are doubtful; see the notes after them.", "structure": {"cell": {"a": 4.86, "c": 9.736}, "sites": [["Ca", "2a", 0, 0, 0], ["Ni", "2a", 0, 0, 0.3329], ["Co", "2a", 0, 0, 0.6681], ["F", "4c", 0.1794, 0.1794, 0.4978], ["F", "4c", 0.2036, 0.2036, 0.1806], ["F", "4c", 0.2072, 0.2072, 0.8228]], "relaxed_in": "r²SCAN+U (U = 2.4 eV on Ni and 2.3 eV on Co)", "starting_structure": "a calculated one from the Alexandria database"}, "values": {"electron_mass_mₑ": "over 50", "electron_masses_by_direction_mₑ": {"in the ab plane": "over 50", "along c": "over 50"}, "electron_density_of_states_mass_mₑ": 40, "effective_density_of_conduction_states_at_300_K_per_cm3": 6.3e+21, "conduction_bottom_at": "R", "distance_to_the_next_conduction_band_of_its_spin_eV": 0.0, "distance_to_the_conduction_bottom_of_the_other_spin_eV": 0.22, "hole_mass_mₑ": "over 50", "hole_masses_by_direction_mₑ": {"in the ab plane": "over 50", "along c": "over 50"}, "hole_density_of_states_mass_mₑ": 26, "effective_density_of_valence_states_at_300_K_per_cm3": 3.4e+21, "valence_top_at": "Z", "distance_to_the_next_valence_band_of_its_spin_eV": 0.0, "distance_to_the_valence_top_of_the_other_spin_eV": 0.82}, "ground_state": {"method": "r²SCAN+U", "program": "dft", "energy_above_hull_meV_per_atom": 45, "magnetic_order": "ferrimagnetic"}, "notes_on_the_results": {"notes": ["Electrons, whose edge lies at R: 300 mₑ in the ab plane and 980 along c, with a harmonic mean of 390. Their density-of-states mass, that of one band with both spins which would hold as many carriers as all their valleys do, is 39.9 mₑ. Two bands of one spin meet at the edge. The other spin's edge lies about 0.22 eV higher.", "Holes, whose edge lies at Z: 62 mₑ in the ab plane and 290 along c, with a harmonic mean of 84. Their density-of-states mass, that of one band with both spins which would hold as many carriers as all their valleys do, is 26.3 mₑ. Two bands of one spin meet at the edge. The other spin's edge lies about 0.82 eV lower."], "on_the_method": {"known_error": "We have no test on magnets or on bands as narrow as its electrons' and holes', whose masses depend strongly on the functional and the U, and whose real carriers often hop as small polarons."}}, "run_times": {"this_property": ["r²SCAN+U single point with band energies, 5 runs (18 atoms, 192 k-points, spin-polarised): from 18 s (bands at 1 k-point) to 2.2 min (bands at 320 k-points) on 16 vCPUs (AMD EPYC), summing to 5.2 min.", "BoltzTraP2, band interpolation and Boltzmann transport (18 atoms, 10 bands, 44 irreducible k-points): 6 s on 4 vCPUs (AMD EPYC).", "Together these used 84 vCPU-minutes."]}}